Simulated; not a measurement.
{"material": "amorphous SiO₂/largely crystalline HfO₂ with an oxide layer of In, at 10.9×10¹⁴ cations/cm²", "family": "thinner and thicker dipole layers between amorphous silica and largely crystalline hafnia", "design": {"dopant": "In", "codopant": null, "share": 50, "cations": 12}, "added_cations_1e14_per_cm2": {"In": 10.88}, "method": "Learned potentials made this structure. NEP89 quenched the two films, and PET-MAD relaxed them, and then, with every mass set to 25 u, melted the middle of the stack at 5000 K, held it at 3200 K for 4.5 ps, cooled it to 1400 K in 9 ps and then to 100 K, and relaxed it. r²SCAN at 500 eV (PAW, Γ point, dipole correction) then relaxed it for up to 12 steps, towards 0.12 eV/Å. Atoms tagged 0 stayed where the potentials put them, and those tagged 2 moved as one body. The undoped stacks' and crystalline oxides' values were calculated beforehand in the DFT code, with the same PAW files. A threshold shift is the vacuum step of a blank, which is the same stack with a layer of HfO₂, less this stack's. The blank's layer has as many cations as this one. What HSE06 adds to the blank is taken from a blank with eight. No cell was tested for whether bonds still join the silica to the hafnia.", "check_against_measurements": "At this dose the method failed its check. With La, Al and Y, mean shifts from the blank were 0.37 V off, where predicting no shift gives 0.29, though the three came out in the measured order. From the stack with no layer, which wasn't the check's zero, they were 0.20 V off. The measured values were interpolated or scaled from other doses, and the other elements and quantities are unchecked at this one. No measured shift was compared for In.", "limits": "There is no silicon channel, gate metal or fixed charge, and the layer was put at the interface by hand. The potentials have no explicit long-range electrostatics. PET-MAD's energies favour large dipoles more than r²SCAN's do, so it probably exaggerates differences between layers. The slab's free faces can set its gap. The melt's height is fixed by an assumed volume for each oxide, which the added thickness mostly repeats.", "note": "This is one small glass. Its step scatters from glass to glass by 0.6 to 1.2 V, depending on the layer, so only the mean of many is a prediction. A state's shares are as the DFT code divides it among the atoms, and another division would give other shares.", "zero_of_the_shifts": "The blank only adds HfO₂ to HfO₂, which should shift nothing, yet its vacuum step lies 0.41 ± 0.05 V from that of the stack with no layer, for an unknown cause. So the zero of these shifts is unsure by about that much, and those from the blank were mostly more negative than the measured ones. This layer's mean shift is negative from the blank and positive from the stack with no layer, so the calculation doesn't show which way it moves a threshold.", "threshold_shift_of_all_cells_V": {"mean": -0.212, "standard_error": 0.07, "cells": 126, "mean_from_the_stack_with_no_layer": 0.197}, "r2SCAN": {"vacuum_step_hafnia_less_silica_eV": -1.493, "slab_gap_eV": 2.544, "highest_filled_state_shares": {"O": 0.96, "Si": 0.02, "Hf": 0.0, "In": 0.02}, "lowest_empty_state_shares": {"O": 0.55, "Si": 0.02, "Hf": 0.02, "In": 0.41}, "threshold_shift_V": 0.408, "largest_force_left_eV_per_angstrom": 0.181, "dopants": {"In": {"effective_coordination_number": 4.67, "oxygen_bond_angstrom": 2.116, "share_of_its_oxygens_on_Si": 0.31, "share_of_its_oxygens_on_Hf": 0.54}}, "Si_O_Si_bridges": 43, "oxygens_on_one_Si": 10, "O_O_bonds": 0}, "structure_from_the_learned_potentials": {"cell_angstrom": [10.5, 10.5, 30.0], "elements": "O O O Si O O Si O O Si Si Si O O Si Si O Si O Si O Si Si Si O O Si O Si O O O Si Si O O Si O O Si O O Si O O O O O O O O O O Si O Si Si O O Si O O O O O O O O Si O O O O O O O Hf Hf Hf Hf Hf Hf O Hf O Hf O O O O Hf O Hf O O O Hf O O Hf O O O O O O Hf Hf O O O O Hf Hf O O O O O O O O O O Hf O O O O O Hf Hf Hf Hf O Hf O Hf O O O O O Hf In In O In O O O O O O O O O O O In O In In In In O In O O In In O O In", "tags": "100100001000001110111101111100100010100001000010111100110001100001110101211222212111111212221122221122111111212121212111212221212211222212121221111111111111111111111111111111", "positions_angstrom": [[5.437, 0.5, 15.088], [1.394, 6.51, 7.314], [8.62, 4.161, 5.057], [0.506, 6.224, 10.719], [8.257, 10.079, 8.597], [5.277, 7.773, 5.529], [3.845, 8.242, 6.097], [9.301, 0.424, 6.495], [5.084, 8.321, 10.091], [4.896, 7.31, 8.807], [1.675, 0.043, 8.682], [8.517, 4.153, 8.185], [9.757, 8.275, 7.228], [2.667, 0.768, 7.646], [8.449, 9.991, 10.211], [7.038, 2.165, 10.923], [5.731, 2.304, 11.881], [6.628, 7.547, 6.383], [4.382, 5.922, 9.482], [6.713, 10.155, 15.78], [4.052, 2.28, 9.846], [8.858, 7.55, 11.958], [4.367, 3.67, 6.1], [4.888, 8.296, 11.757], [9.938, 10.296, 10.653], [10.254, 4.81, 11.038], [8.634, 4.732, 11.053], [0.776, 10.168, 12.909], [2.022, 5.938, 5.932], [6.277, 7.185, 7.95], [8.226, 8.482, 10.788], [3.202, 4.806, 5.965], [3.911, 0.792, 6.635], [8.727, 9.536, 7.146], [6.548, 2.543, 9.411], [3.847, 7.892, 7.701], [0.702, 0.405, 11.44], [3.892, 2.138, 5.677], [4.679, 3.568, 7.689], [0.535, 7.675, 8.035], [0.061, 2.708, 6.226], [8.089, 3.274, 11.502], [7.195, 4.681, 5.727], [7.486, 8.92, 6.315], [1.434, 8.998, 8.279], [0.747, 5.16, 5.215], [8.751, 8.1, 13.487], [3.81, 9.864, 5.854], [0.014, 6.942, 9.364], [7.523, 0.63, 10.924], [6.229, 8.12, 12.598], [3.271, 2.077, 12.492], [7.202, 4.192, 7.265], [10.064, 4.243, 5.876], [8.134, 6.049, 11.894], [3.629, 5.768, 10.915], [5.148, 2.332, 8.618], [7.341, 6.294, 5.666], [0.371, 0.977, 8.481], [4.231, 2.728, 11.394], [1.911, 0.133, 10.312], [2.702, 7.331, 5.342], [9.688, 4.899, 7.328], [8.979, 2.593, 8.302], [5.714, 4.137, 5.249], [10.472, 7.278, 11.83], [2.049, 5.865, 10.668], [8.162, 4.934, 9.528], [9.943, 1.676, 7.35], [4.012, 4.342, 11.595], [5.21, 1.019, 7.631], [4.054, 9.576, 12.249], [10.041, 0.816, 24.943], [10.092, 9.619, 21.276], [3.078, 4.254, 21.355], [1.292, 3.21, 22.927], [3.044, 4.627, 23.408], [1.291, 1.964, 24.515], [8.297, 7.209, 24.518], [10.006, 5.56, 19.454], [6.543, 4.628, 23.408], [8.229, 2.901, 20.842], [6.521, 9.573, 21.234], [6.593, 0.265, 19.501], [4.812, 4.254, 19.304], [9.933, 0.274, 19.544], [8.298, 6.682, 19.325], [8.303, 8.458, 22.936], [1.066, 6.976, 18.903], [1.293, 5.737, 23.128], [10.044, 9.873, 23.421], [1.295, 8.459, 22.935], [1.309, 3.082, 20.877], [10.11, 7.075, 21.001], [10.047, 8.505, 24.898], [3.043, 8.507, 24.891], [8.293, 1.962, 24.513], [3.041, 3.26, 24.883], [3.188, 7.955, 16.895], [8.286, 8.099, 20.823], [10.042, 3.258, 24.888], [4.792, 0.489, 23.124], [6.552, 1.74, 21.034], [3.107, 0.876, 17.368], [6.575, 4.295, 21.25], [3.077, 9.61, 21.182], [4.729, 8.183, 20.833], [1.305, 8.104, 17.158], [4.794, 5.741, 23.12], [1.616, 4.535, 14.184], [6.54, 3.258, 24.879], [2.865, 1.878, 20.529], [3.041, 9.875, 23.417], [4.78, 2.9, 20.743], [3.048, 6.064, 24.936], [8.206, 4.102, 19.224], [8.295, 0.485, 23.129], [9.969, 4.365, 21.213], [0.039, 1.574, 18.066], [1.178, 9.619, 19.082], [3.042, 0.819, 24.939], [6.349, 8.531, 15.79], [1.29, 0.487, 23.13], [4.79, 3.215, 22.925], [6.542, 9.876, 23.416], [5.039, 1.568, 19.091], [6.544, 6.065, 24.936], [0.554, 6.884, 15.892], [8.298, 3.21, 22.927], [8.295, 5.738, 23.124], [9.001, 2.903, 17.5], [6.498, 5.585, 19.513], [4.791, 1.965, 24.509], [4.796, 7.211, 24.514], [10.043, 6.063, 24.94], [10.044, 4.624, 23.413], [2.906, 7.11, 21.009], [1.294, 7.21, 24.519], [6.485, 7.043, 21.0], [6.545, 8.507, 24.888], [10.154, 1.82, 20.838], [4.794, 8.463, 22.932], [6.54, 0.818, 24.937], [1.256, 8.252, 20.755], [3.204, 0.211, 19.305], [1.305, 2.618, 13.444], [8.25, 1.55, 19.129], [5.01, 1.789, 16.909], [6.503, 0.157, 17.33], [6.32, 6.013, 17.498], [4.969, 9.337, 19.114], [1.332, 4.361, 19.347], [0.529, 9.726, 16.114], [4.583, 3.533, 15.854], [10.255, 2.85, 15.669], [9.804, 4.758, 17.517], [7.177, 2.844, 16.732], [0.476, 1.981, 11.75], [8.134, 5.494, 14.945], [3.042, 5.536, 19.61], [2.338, 1.386, 14.741], [3.87, 0.421, 13.7], [3.586, 4.812, 14.565], [10.209, 5.073, 15.453], [6.469, 4.626, 15.966], [4.0, 6.907, 11.98], [6.935, 7.13, 14.228], [8.16, 10.423, 15.161], [8.345, 9.494, 19.322], [1.263, 1.215, 16.456], [5.149, 7.785, 17.382], [4.69, 6.8, 19.255], [5.263, 5.906, 14.71], [9.896, 9.614, 14.364]]}, "structure_after_r2SCAN": {"cell_angstrom": [10.5, 10.5, 30.0], "elements": "O O O Si O O Si O O Si Si Si O O Si Si O Si O Si O Si Si Si O O Si O Si O O O Si Si O O Si O O Si O O Si O O O O O O O O O O Si O Si Si O O Si O O O O O O O O Si O O O O O O O Hf Hf Hf Hf Hf Hf O Hf O Hf O O O O Hf O Hf O O O Hf O O Hf O O O O O O Hf Hf O O O O Hf Hf O O O O O O O O O O Hf O O O O O Hf Hf Hf Hf O Hf O Hf O O O O O Hf In In O In O O O O O O O O O O O In O In In In In O In O O In In O O In", "tags": "100100001000001110111101111100100010100001000010111100110001100001110101211222212111111212221122221122111111212121212111212221212211222212121221111111111111111111111111111111", "positions_angstrom": [[5.813, 0.208, 14.854], [1.394, 6.51, 7.314], [8.62, 4.161, 5.057], [0.529, 6.085, 10.662], [8.257, 10.079, 8.597], [5.277, 7.773, 5.529], [3.845, 8.242, 6.097], [9.301, 0.424, 6.495], [5.079, 8.353, 10.041], [4.896, 7.31, 8.807], [1.675, 0.043, 8.682], [8.517, 4.153, 8.185], [9.757, 8.275, 7.228], [2.667, 0.768, 7.646], [8.496, 9.892, 10.194], [7.081, 2.052, 10.894], [5.777, 2.206, 11.86], [6.628, 7.547, 6.383], [4.372, 5.926, 9.45], [7.009, 9.753, 15.544], [4.06, 2.327, 9.87], [8.873, 7.423, 11.853], [4.367, 3.67, 6.1], [4.848, 8.324, 11.688], [10.016, 10.094, 10.6], [10.241, 4.686, 10.95], [8.629, 4.621, 11.014], [0.842, 9.906, 12.871], [2.022, 5.938, 5.932], [6.277, 7.185, 7.95], [8.233, 8.363, 10.699], [3.202, 4.806, 5.965], [3.911, 0.792, 6.635], [8.727, 9.536, 7.146], [6.561, 2.462, 9.404], [3.847, 7.892, 7.701], [0.761, 0.192, 11.446], [3.892, 2.138, 5.677], [4.679, 3.568, 7.689], [0.535, 7.675, 8.035], [0.061, 2.708, 6.226], [8.121, 3.164, 11.475], [7.195, 4.681, 5.727], [7.486, 8.92, 6.315], [1.434, 8.998, 8.279], [0.747, 5.16, 5.215], [8.705, 7.897, 13.376], [3.81, 9.864, 5.854], [0.053, 6.884, 9.349], [7.597, 0.533, 10.94], [6.163, 7.967, 12.502], [3.42, 2.362, 12.66], [7.202, 4.192, 7.265], [10.064, 4.243, 5.876], [8.111, 5.936, 11.83], [3.627, 5.786, 10.879], [5.148, 2.332, 8.618], [7.341, 6.294, 5.666], [0.371, 0.977, 8.481], [4.322, 2.8, 11.394], [1.969, 0.06, 10.294], [2.702, 7.331, 5.342], [9.688, 4.899, 7.328], [8.979, 2.593, 8.302], [5.714, 4.137, 5.249], [10.487, 7.114, 11.795], [2.051, 5.631, 10.639], [8.111, 4.896, 9.523], [9.943, 1.676, 7.35], [4.234, 4.435, 11.576], [5.21, 1.019, 7.631], [4.16, 9.691, 12.165], [10.383, 0.249, 24.59], [10.433, 9.09, 20.902], [3.431, 3.711, 20.994], [1.634, 2.642, 22.574], [3.387, 4.06, 23.055], [1.634, 1.397, 24.162], [8.64, 6.642, 24.165], [10.332, 5.058, 19.132], [6.886, 4.061, 23.054], [8.589, 2.372, 20.489], [6.873, 9.005, 20.896], [6.967, -0.262, 19.197], [5.181, 3.675, 18.908], [10.279, -0.206, 19.185], [8.636, 6.191, 18.964], [8.645, 7.891, 22.582], [1.281, 6.522, 18.545], [1.636, 5.17, 22.775], [10.387, 9.306, 23.068], [1.638, 7.892, 22.582], [1.64, 2.551, 20.518], [10.436, 6.53, 20.694], [10.39, 7.938, 24.544], [3.385, 7.94, 24.538], [8.635, 1.395, 24.16], [3.384, 2.692, 24.53], [3.399, 7.413, 16.582], [8.624, 7.577, 20.47], [10.384, 2.691, 24.535], [5.135, -0.078, 22.771], [6.937, 1.199, 20.734], [3.598, 0.305, 17.071], [6.906, 3.751, 20.872], [3.418, 9.049, 20.856], [5.069, 7.604, 20.497], [1.548, 7.704, 16.902], [5.137, 5.174, 22.767], [1.65, 4.288, 14.131], [6.883, 2.691, 24.526], [3.174, 1.346, 20.17], [3.384, 9.308, 23.064], [5.151, 2.377, 20.417], [3.39, 5.497, 24.583], [8.595, 3.618, 18.888], [8.638, -0.082, 22.776], [10.315, 3.815, 20.87], [0.406, 1.301, 17.817], [1.54, 9.14, 18.735], [3.385, 0.252, 24.586], [6.543, 8.155, 15.532], [1.633, -0.08, 22.777], [5.133, 2.648, 22.571], [6.885, 9.309, 23.063], [5.377, 1.019, 18.863], [6.887, 5.498, 24.582], [0.433, 6.925, 15.456], [8.641, 2.642, 22.574], [8.638, 5.171, 22.771], [9.304, 2.511, 17.085], [6.859, 5.064, 19.119], [5.134, 1.397, 24.156], [5.138, 6.644, 24.161], [10.386, 5.496, 24.587], [10.387, 4.057, 23.059], [3.209, 6.555, 20.619], [1.637, 6.643, 24.166], [6.823, 6.487, 20.631], [6.888, 7.94, 24.535], [10.495, 1.271, 20.535], [5.136, 7.896, 22.579], [6.883, 0.251, 24.584], [1.576, 7.713, 20.419], [3.598, -0.347, 19.017], [1.014, 2.338, 13.592], [8.601, 1.043, 18.788], [5.418, 1.414, 16.72], [6.806, -0.279, 17.102], [6.609, 5.552, 17.135], [5.325, 8.772, 18.796], [1.666, 3.873, 18.995], [0.808, 9.416, 16.086], [4.804, 2.983, 15.479], [10.184, 2.569, 15.241], [10.13, 4.389, 17.143], [7.38, 2.498, 16.544], [0.534, 1.764, 11.751], [8.238, 5.16, 14.611], [3.414, 4.956, 19.242], [2.438, 1.203, 14.607], [4.15, 0.536, 13.626], [3.703, 4.158, 14.156], [10.28, 4.983, 15.131], [6.62, 4.178, 15.564], [3.816, 7.03, 11.865], [6.926, 6.747, 13.93], [8.506, 10.019, 15.073], [8.712, 8.987, 18.983], [1.732, 0.726, 16.397], [5.378, 7.294, 17.055], [5.017, 6.239, 18.924], [5.336, 5.404, 14.358], [10.188, 8.978, 14.368]]}, "run_times": ["melt and quench of 2 cells with the learned potential PET-MAD, 64 runs (174 atoms): 3,226 to 5,689 s each on 4 vCPUs (AMD EPYC, Intel Xeon).", "r²SCAN relaxation, 127 runs (174 atoms): 132 to 1,174 s each on 16 vCPUs (AMD EPYC, Intel Xeon).", "HSE06 single point, 4 runs (174 atoms): 539 to 1,012 s each on 16 vCPUs (AMD EPYC, Intel Xeon)."]}